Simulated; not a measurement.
{"formula": "CaLa2Ru6P6", "space_group": "Immm", "property": "optical response and colour of a metal", "method": {"name": "r²SCAN", "program": "dft", "known_error": "In our tests on 21 metals, its reflectance near 633 nm missed the measured one by 4 percentage points in the median, but by 19 to 28 in copper, TiN and AuAl₂, and in an earlier test by 38 in VN."}, "notes": ["The spectrum is that of independent particles, without local fields or spin–orbit coupling. The free electrons' damping isn't calculated, but taken as 0.1 eV. The transitions between bands are smeared by 0.1 eV, and their lifetimes, which would smooth peaks and dips, are left out.", "A reflectance is a flat surface's at normal incidence, and the colour is that of its mirror reflection in daylight. They and ε are means over polarisations. The film is free-standing and has that mean ε, and the sunlight is AM1.5G. The sphere is far smaller than the wavelength, and a value for a range is a mean over photon energy. The dip is the lowest clear local minimum from 390 to 750 nm, and its place is only rough.", "r²SCAN misplaces the f levels of La, so the transitions from or to them are unreliable.", "The lowest plasmon is taken as the first energy at which ε₁ rises through zero with an ε₂ under 2, or under 5 if that zero is sharp. The strongest peak of energy loss can lie far higher. Over 8 eV ε₁ often grazes zero, so the plasmon can be many eV wide, and another zero could have counted. Its energy hasn't been tested against measurement."], "structure": {"cell": {"a": 4.032, "b": 10.736, "c": 12.08}, "sites": [["Ca", "2a", 0, 0, 0], ["La", "4i", 0, 0, 0.3347], ["Ru", "4h", 0, 0.2599, 0.5], ["Ru", "8l", 0, 0.2442, 0.1667], ["P", "4g", 0, 0.3482, 0], ["P", "8l", 0, 0.3602, 0.3291]], "relaxed_in": "r²SCAN", "starting_structure": "a calculated one, made by putting other elements into a structure from the Materials Project or the Crystallography Open Database and relaxing it with the learned potential PET-OMat"}, "values": {"unscreened_plasma_energy_of_free_electrons_eV": 3.28, "least_unscreened_plasma_energy_over_polarisations_eV": 2.52, "polarisation_of_plasmon_and_onset": "along b", "lowest_plasmon_eV": 18.08, "interband_onset_eV": null, "reflectance_percent": {"450 nm": 47, "550 nm": 42, "633 nm": 44, "650 nm": 44}, "permittivity_at_633_nm": {"ε1": 5.4, "ε2": 15}, "dip_in_reflectance": {"wavelength_nm": 530, "reflectance_percent": 42}, "interband_ε2": {"0.5 eV": 33, "0.75 eV": 19, "1 eV": 16, "1.25 eV": 16, "1.5 eV": 14, "2 eV": 14, "3 eV": 12, "5 eV": 10}, "colour_CIELAB": {"L*": 72, "a*": 2, "b*": -3, "C*": 3}, "sunlight_absorbed_by_an_opaque_piece_percent": 51, "daylight_through_a_10_nm_film_percent": 31, "width_of_hyperbolic_range_eV": 0.0, "absorption_of_a_small_sphere_in_water_um2_per_um3": {"400 to 700 nm": 16, "700 to 1350 nm": 7.2}, "mean_interband_ε2_from_800_to_2500_nm": 18}, "ground_state": {"method": "r²SCAN", "program": "dft", "energy_above_hull_meV_per_atom": 2, "magnetic_order": "none"}, "notes_on_the_results": {"notes": ["The free electrons' plasma energy is 3.28 eV (3.4 along a, 3.8 along b and 2.5 along c). The plasmon is given for light polarised along b, where the crystal conducts best. That polarisation's ε₁ first rises through zero at 1.85 eV, but with an ε₂ of 10 that is too damped to count as a plasmon. The lowest zero that is sharp, or has little loss, is the plasmon at 18.08 eV.", "Up to 8 eV, the mean ε₂ of the transitions between bands has local peaks of 17 at 2.6 eV and 11 at 5.1 eV. For light polarised along b, the ε₂ of the transitions between bands is already over 1 at 0.3 eV, the lowest energy that is looked at, so no onset is given. A clear window, in which it stays under 1 just above the plasmon, is looked for only where the plasmon lies under 5 eV.", "At 633 nm, depending on the polarisation, it reflects 46% along a, 41% along b and 46% along c, a contrast of 5 points.", "Between 0.5 and 5 eV, a small sphere of it in water absorbs with its most prominent peak at 3.80 eV, where its cross-section for each volume is 34 μm² per μm³ and ε is 0.36 + 8.3i for the polarisation that absorbs most. The sphere's plasmon needs ε₁ near −3.5 and a small ε₂.", "From 0.82 eV to 1.84 eV, ε₁ is negative for one polarisation and positive for another, and that is the widest of several such stretches. But to count as hyperbolic it has to be larger in size than ε₂ in both, and no such range is 0.05 eV wide. Within that stretch it comes nearest at 1.00 eV, where ε is 9.7 + 17i along a, −13 + 17i along b and 3.9 + 18i along c."]}, "run_times": {"this_property": ["r²SCAN single point with independent-particle optics (15 atoms, 216 k-points, 108-point k-mesh for the optics, 217 bands, k·p interpolation between the k-points): 3.4 min on 4 vCPUs (AMD EPYC)."]}}